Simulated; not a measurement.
{"formula": "Ni8GaSb2", "space_group": "C2/m", "property": "orbital make-up of the electronic states", "method": {"name": "r²SCAN, with Löwdin's projections of the states", "program": "our DFT code", "known_error": "In our tests on 61 crystals, our DFT code and VASP agreed within 0.05 eV on a centre and 1 point on a share nine times in ten, but another choice of orbitals often changes a share by 10 to 60% of itself, and typically moves a centre by 0.1 eV, or by 0.3 for an early metal's d and 0.7 for a metal's p."}, "notes": ["Our DFT code projects the states on free atoms' orbitals, made orthogonal by Löwdin's method, and our own script averages over energy, so counts and shares are approximate.", "A shell's centre is the mean energy of the middle 80% of its filled states, over all its element's atoms, and its marks are the means around their 10% and 90% points. Its count includes its share of the bonds, so a formally empty shell has one too.", "Energies are from the Fermi level, and states are counted down to −12 eV, or −17 for Ga 4s, Ga 4p, Sb 5s and Sb 5p. A shell may have gaps between its marks, so its centre is a mean and needn't be a level. Weight in a distant band can pull a mark far out, and the centre too.", "Densities of states are of both spins, and are converged to about 5%, except beside narrow peaks and in dips. Those at the Fermi level are averaged over about 0.1 eV, so beside a steep edge they take in its tail.", "The rest of the states lies in shells that aren't named, such as most elements' outer s, or in no orbital, as between the atoms. Most metals' empty p shells aren't projected on, so their neighbours' counts and shares take in part of that weight.", "These states are calculated without spin–orbit coupling, which would split Sb 5p."], "structure": {"cell": {"a": 13.701, "b": 3.736, "c": 5.814, "beta": 110.7}, "sites": [["Ni", "4i", 0.0786, 0, 0.4471], ["Ni", "4i", 0.1655, 0, 0.92], ["Ni", "4i", 0.3565, 0, 0.7986], ["Ni", "4i", 0.468, 0, 0.2596], ["Ga", "2a", 0, 0, 0], ["Sb", "4i", 0.2989, 0, 0.3341]], "relaxed_in": "r²SCAN", "starting_structure": "a calculated one from the Alexandria database"}, "values": {"filled_shells": {"Ni 3d": {"electrons_per_atom": 8.9, "centre_eV": -1.8, "lower_mark_eV": -3.5, "upper_mark_eV": -0.5}, "Ga 4s": {"electrons_per_atom": 1.3, "centre_eV": -7.69, "lower_mark_eV": -9.1, "upper_mark_eV": -4.2}, "Ga 4p": {"electrons_per_atom": 2.6, "centre_eV": -4.01, "lower_mark_eV": -6.8, "upper_mark_eV": -1.7}, "Sb 5s": {"electrons_per_atom": 1.6, "centre_eV": -10.64, "lower_mark_eV": -12.6, "upper_mark_eV": -4.6}, "Sb 5p": {"electrons_per_atom": 3.6, "centre_eV": -4.86, "lower_mark_eV": -7.3, "upper_mark_eV": -1.8}}, "states_at_the_fermi_level_per_eV_per_atom": 0.75, "mean_states_per_eV_per_atom_in_ranges_from_the_fermi_level": {"−1.5 to 0 eV": 2.03, "−0.3 to 0 eV": 1.11, "0 to 0.3 eV": 0.58, "0 to 1.5 eV": 0.42}, "shares_at_the_fermi_level_percent": {"Ni 3d": 80, "Sb 5p": 8, "Ga 4p": 3, "Sb 5s": 2, "Ga 4s": 1, "the rest": 7}, "states_at_the_fermi_level_per_eV_per_atom_of_its_element": {"Ni 3d": 0.82, "Ga 4s": 0.053, "Ga 4p": 0.22, "Sb 5s": 0.092, "Sb 5p": 0.33}}, "ground_state": {"method": "r²SCAN", "program": "our DFT code", "energy_above_hull_meV_per_atom": 105, "magnetic_order": "none"}, "notes_on_the_results": {"notes": ["Within 1.5 eV of the Fermi level the density of states, per eV and atom and averaged over about 0.1 eV, is highest (2.95) at −1.15 eV. Within 1.5 eV of the Fermi level it is lowest (0.29) at +0.65 eV."]}, "run_times": {"this_property": ["Our DFT code, r²SCAN single point with density of states (11 atoms, 700 k-points, 3,888-point k-mesh for the density of states): 2.2 min on 16 vCPUs (Intel Xeon)."]}}